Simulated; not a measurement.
{"formula": "In3SbTe6", "space_group": "P2_1/m", "property": "refractive index and optical absorption", "method": {"name": "r²SCAN with spin–orbit coupling, by independent particles, with the shift that would give HSE06's gap without the coupling, and without excitons, local fields or phonons", "program": "dft", "known_error": "In our tests it missed 15 measured gaps of compounds of Tl, Pb or Bi by 0.4 eV on average, mostly too low, and eight refractive indices were 4% too high."}, "notes": ["Each transition is smeared by 0.1 eV, which limits how well an onset is placed.", "Local fields would lower the index and the absorption most for light polarised perpendicular to its chains.", "The remaining notes are on the crystal's structure and ground state.", "Without spin–orbit coupling, a narrow gap in r²SCAN+rVV10 of a compound of Sb, Te, Hg or Tl can be too wide as well as too narrow."], "caution": "The crystal's structure or ground state is in some doubt; see the notes after the results.", "values": {"refractive_index_at_long_wavelengths": 4.53, "electronic_permittivity": 20.6, "refractive_index_at_589_nm": 4.0, "refractive_index_at_589_nm_by_polarisation": {"along b": 3.72, "at 25° from a": 4.14, "at 51° from c": 4.19}, "birefringence_at_long_wavelengths": 0.561, "birefringence_at_589_nm": 0.474, "abbe_number": null, "onset_of_direct_absorption_at_1_per_μm_eV": 0.5, "onset_above_band_gap_eV": 0.14, "onset_of_direct_absorption_at_10_per_μm_eV": 1.09, "direct_absorption_at_589_nm_per_μm": 46, "efficiency_of_an_ideal_solar_cell_0.5_μm_thick_by_direct_absorption_percent": 7.5}, "structure": {"cell": {"a": 12.422, "b": 4.244, "c": 13.795, "beta": 116.33}, "sites": [["In", "2e", 0.0481, 0.25, 0.3363], ["In", "2e", 0.2968, 0.25, 0.0621], ["In", "2e", 0.649, 0.25, 0.6885], ["Sb", "2e", 0.2598, 0.25, 0.7575], ["Te", "2e", 0.0604, 0.25, 0.8132], ["Te", "2e", 0.2974, 0.25, 0.4362], ["Te", "2e", 0.4969, 0.25, 0.2756], ["Te", "2e", 0.6335, 0.25, 0.0516], ["Te", "2e", 0.8449, 0.25, 0.897], ["Te", "2e", 0.8662, 0.25, 0.4078]], "relaxed_in": "r²SCAN+rVV10", "starting_structure": "a calculated one from the Alexandria database"}, "ground_state": {"method": "r²SCAN+rVV10", "program": "dft", "energy_above_hull_meV_per_atom": 62, "magnetic_order": "none"}, "notes_on_the_results": {"notes": ["Every transition is moved up by 0.19 eV, which without the coupling would make the least direct gap 0.58 eV, as in HSE06. The coupling narrows r²SCAN's least direct gap by 0.07 eV, to 0.32 eV, which the shift makes 0.50 eV. It narrows r²SCAN's band gap by 0.01 eV, and the same change turns the 0.37 eV in HSE06 into 0.36 eV.", "Some polarisation reaches 1 per μm at 0.50 eV, and at 0.72 eV all of them do, a spread of 0.21 eV. The first polarisation lies at 58° from c and the last at 15° from c, 74° apart.", "Up to 8 eV, the mean ε₂, smoothed, has a peak of 19 at 2.7 eV.", "Light of 589 nm lies above the direct gap, so the index there is the real part of a complex one, which we haven't tested and which can change fast with the wavelength. The mean index doesn't rise from 656 nm to 486, where it is 4.32 and 3.74, so it has no Abbe number.", "Sunlight (AM1.5G) offers 67.4 mA/cm² above the band gap of 0.36 eV, of which a film 500 nm thick on a mirror, with no reflection at its front, absorbs 65.3 by direct transitions. With only the radiative loss of a perfect absorber with that gap, a film's efficiency would be 7.5%.", "Without the coupling, by the same functional and shift, absorption would reach 1 per μm at 0.63 eV, which is 0.26 eV above its band gap of 0.37 eV; the spread between polarisations would be 0.23 eV; at 589 nm the absorption would be 49 per μm and the index 4.15; a film's efficiency would be 7.5%.", "The onsets share the error of HSE06's gap. In our tests on 27 semiconductors to which it gave under 1 eV, HSE06 missed the measured gap by 0.2 eV on average.", "The remaining notes are on the crystal's structure and ground state.", "The ground state's band edges weren't searched for again with spin–orbit coupling, so its gap with that may be too wide."]}, "run_times": {"this_property": ["r²SCAN single point (20 atoms, 18 k-points): 23 s on 4 vCPUs (AMD EPYC).", "r²SCAN single point (20 atoms, 70 k-points): 14 s on 16 vCPUs (AMD EPYC).", "r²SCAN single point with band energies, 3 runs (20 atoms, 40 k-points): from 18 s (bands at 27 k-points) to 36 s (bands at 83 k-points) on 16 vCPUs (AMD EPYC), summing to 75 s.", "HSE06 single point with band energies, 3 runs (20 atoms, 18 k-points): from 57 s (bands at 9 k-points) to 64 s (bands at 10 k-points) on 32 vCPUs (AMD EPYC), summing to 3.1 min.", "r²SCAN+SOC single point with band energies (20 atoms, 32 k-points, with a search for the band edges over many further k-points): 39 s on 16 vCPUs (AMD EPYC).", "r²SCAN+SOC ground state and band symmetries (20 atoms, 24 k-points): 5.5 min on 16 vCPUs (AMD EPYC).", "r²SCAN+SOC single point with independent-particle optics (20 atoms, 36 k-points, 288-point k-mesh for the optics, 226 empty bands): 66 min on 32 vCPUs (AMD EPYC).", "r²SCAN single point with independent-particle optics, 2 runs (20 atoms, 113 empty bands): 4.9 min (36 k-points, 288-point k-mesh for the optics) and 19 min (60 k-points) on 16 vCPUs (AMD EPYC).", "Together these used 45 vCPU-hours."]}}